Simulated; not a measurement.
{"formula": "AgGaO2", "space_group": "R-3m", "property": "electric field gradients and quadrupole couplings", "method": {"name": "r²SCAN", "program": "dft", "known_error": "In our tests on 74 crystals, 83 quadrupole couplings of various elements lay typically 10% from the measured ones, and within 25% four times in five, though small ones can be far off."}, "notes": ["The gradients are for atoms at rest. Vzz is the tensor's principal value of largest size. A coupling is the size of eQVzz/h, for the isotope's tabulated quadrupole moment Q (Stone, IAEA, INDC(NDS)-0833, 2021).", "The remaining notes are on the crystal's structure and ground state.", "r²SCAN puts Cu's and Ag's filled d levels too high, so such a compound's gap is typically 0.8 to 1.5 eV too narrow, and can close."], "values": {"sites": {"Ag": {"Vzz_1e21_V_per_m2": -17.7, "asymmetry": 0.0}, "Ga": {"Vzz_1e21_V_per_m2": 3.12, "asymmetry": 0.0, "Vzz_axis": "along c", "isotope": "69Ga", "quadrupole_coupling_size_MHz": 12.9, "highest_NQR_line_MHz": 6.45}, "O": {"Vzz_1e21_V_per_m2": 2.62, "asymmetry": 0.0, "isotope": "17O", "quadrupole_coupling_size_MHz": 1.62, "highest_NQR_line_MHz": 0.487}}}, "structure": {"cell": {"a": 2.984, "c": 18.626}, "sites": [["Ag", "3a", 0, 0, 0], ["Ga", "3b", 0, 0, 0.5], ["O", "6c", 0, 0, 0.1128]], "relaxed_in": "r²SCAN", "starting_structure": "a calculated one from the Open Quantum Materials Database"}, "ground_state": {"method": "r²SCAN", "program": "dft", "energy_above_hull_meV_per_atom": 0, "magnetic_order": "none"}, "notes_on_the_results": {"notes": ["By Löwdin's projections, Ga's p orbital along the axis of Vzz holds 0.45 electrons, and the two across it 0.43 each on average. These counts move charge from anions to cations, so they compare only between sites with like neighbours, and to about 0.03 electron. So small an imbalance says little about the gradient."]}, "run_times": {"this_property": ["r²SCAN single point with electric field gradients (4 atoms, 800 k-points): 3 s on 4 vCPUs (AMD EPYC).", "r²SCAN single point (4 atoms, 800 k-points): 3 s on 4 vCPUs (AMD EPYC).", "Together these used 24 vCPU-seconds."]}}